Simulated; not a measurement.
{"formula": "Cu2InO4", "space_group": "I4_1/a", "property": "surface energy and band edges", "of": {"face": "(1 0 1)", "terminations": ["O, with InO at 0.24 Å beneath it as cut", "O, with O at 0.95 Å and 3 Cu at 1.06 Å beneath it as cut"]}, "method": {"name": "r²SCAN on a slab, with HSE06 for the band edges that are marked so", "program": "dft", "known_error": "Magnets with a gap are untested, and on ten faces of other crystals ionisation energies were on average 0.8 eV too low in r²SCAN and 0.4 eV off in HSE06, and up to 1.7 and 1.1 too low."}, "notes": ["The slab was started in the crystal's magnetic order, and no other was tried at the face.", "The band edges given are the crystal's own.", "The surface stress is rough: in our test on one face of a metal, it went from 0.8 to 1.9 N/m with the mesh and the thickness.", "The moments are sizes, for each element's outermost atoms, however deep those lie. Each is within a sphere whose radius is about 0.4 of its atom's shortest bond, so a change in that bond at the face changes the value by that alone.", "The cut breaks 13.1 In–O (2.23 to 2.39 Å) and 6.6 Cu–O (1.83 to 1.85 Å) bonds per nm², for the two new faces together.", "The slab's two sides differ, so its energy and stress are their means, and any pair of numbers is in the order of the terminations.", "The slab's atoms weren't shaken in DFT, so any distortion that orders the orbitals at the face may have been missed. In our tests with a U on six faces whose ions have a choice of orbitals, shaking lowered two surface energies, by 12 and 23%.", "The slab is bare and stoichiometric. A learned potential (PET-OMat) chose its cut and starting positions, from which r²SCAN relaxed it, with its middle held. A reconstruction may have been missed.", "The remaining notes are on the crystal's structure and ground state.", "r²SCAN can choose the wrong magnetic order, or give one to a crystal that really has none."], "caution": "Some of these results are doubtful; see the notes after them.", "values": {"mean_surface_energy_J_per_m2": 1.38, "ionisation_energy_eV": [5.72, 6.71], "electron_affinity_eV": [5.42, 6.41], "ionisation_energy_hse06_eV": [6.97, 8.26], "electron_affinity_hse06_eV": [5.23, 6.52], "work_function_eV": [5.54, 6.53], "mean_tensile_surface_stress_averaged_over_directions_N_per_m": 1.4, "outer_atoms_move_out_from_slab_middle_A": [{"O": -0.05}, {"O": -0.09}], "moment_within_spheres_of_topmost_atoms_μB": [{"Cu": 0.55}, {"Cu": {"least": 0.02, "greatest": 0.51}}], "their_moment_within_spheres_in_the_crystal_μB": [{"Cu": 0.56}, {"Cu": {"least": 0.02, "greatest": 0.56}}]}, "structure": {"origin_choice": 2, "cell": {"a": 5.503, "c": 9.534}, "sites": [["Cu", "8c", 0, 0, 0], ["In", "4b", 0, 0.25, 0.625], ["O", "16f", 0.1556, 0.0484, 0.8257]], "relaxed_in": "r²SCAN", "starting_structure": "a calculated one, made by putting other elements into a structure from the Materials Project or the Crystallography Open Database and relaxing it with the learned potential PET-OMat", "slab": {"atoms": 70, "thickness_A": 23.6, "surface_cell": {"a": 5.56, "b": 6.12, "gamma": 116.2}}}, "ground_state": {"method": "r²SCAN", "program": "dft", "energy_above_hull_meV_per_atom": 2, "magnetic_order": "antiferromagnetic"}, "notes_on_the_results": {"notes": ["The slab has next to no gap. That may be because its faces have states of their own or charge passes between them, but also because its d or f electrons have filled other orbitals than in the crystal, so all its values are doubtful.", "HSE06 was run on a mesh that is coarse for a slab with no gap, so its band edges are less sure.", "The remaining notes are on the crystal's structure and ground state.", "In its magnetic order, a distortion strains the crystal by up to 1.8% and shifts atoms by up to 0.04 Å, which is averaged out in the structure that is given.", "Without a U, the gap in r²SCAN of a compound with moments on an open d shell can be several times too narrow."]}, "run_times": {"this_property": ["The learned potential PET-OMat, first guess at the structure, which DFT may not use (14 atoms): 13 s on 4 vCPUs (AMD EPYC).", "The learned potential PET-OMat, screening and relaxations of candidate slabs, 3 runs (at most 96 atoms): from 2.0 min (1 face) to 4.6 min (12 faces) on 16 vCPUs, summing to 8.9 min.", "r²SCAN single point, 21 runs (spin-polarised): from 13 s (14 atoms, 225 k-points) to 15 min (112 atoms, 54 k-points, cell with vacuum) on 16 vCPUs (AMD EPYC), summing to 1.7 h.", "r²SCAN relaxation in a fixed cell, 9 runs (spin-polarised, cell with vacuum): from 90 s (42 atoms, 16 k-points, 6 steps) to 10 min (112 atoms, 24 k-points, 5 steps) on 16 vCPUs (AMD EPYC), summing to 34 min.", "HSE06 single point with band energies (14 atoms, 60 k-points, bands at 6 k-points, spin-polarised): 44 s on 16 vCPUs (AMD EPYC).", "r²SCAN single point with band energies (14 atoms, 60 k-points, bands at 1 k-point, spin-polarised): 22 s on 4 vCPUs (AMD EPYC).", "r²SCAN single point with band energies, 2 runs (spin-polarised): 12 s (14 atoms, 128 k-points, bands at 1 k-point) and 9.1 min (70 atoms, 90 k-points, bands at 29 k-points, cell with vacuum) on 16 vCPUs (AMD EPYC).", "HSE06 single point, 3 runs (spin-polarised, cell with vacuum): from 5.5 min (42 atoms, 16 k-points) to 13 min (70 atoms, 8 k-points) on 16 vCPUs (AMD EPYC), summing to 26 min.", "Together these used 48 vCPU-hours.", "These runs were for 3 cuts of its faces together."]}}